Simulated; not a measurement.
{"formula": "NdTa3O9", "space_group": "P2_1/m", "property": "lattice thermal conductivity", "of": {"temperature_K": 300}, "method": {"name": "harmonic phonons by finite displacements in r²SCAN", "program": "Our DFT code for the forces and phonopy 4.13 for the interpolation, with our own scripts for the force constants and sums", "known_error": "In our tests of r²SCAN, 11 of 136 crystals with a measured structure had an imaginary mode, and in 7 crystals whose lowest mode was at 20i to 73i cm⁻¹, VASP's lay within 9 cm⁻¹ of it."}, "notes": ["Our tests of these vibrations against measurement had no crystal with a partly filled 4f shell in the core.", "The values leave out spin–orbit coupling.", "The remaining notes are on the crystal's structure and ground state.", "Nd is calculated as trivalent, with its 4f electrons held in the core, so their moment and levels are left out. Its PAW file is pslibrary's, regenerated with an added f projector that was set by agreement with VASP.", "The gap in r²SCAN is usually too narrow, but the 4f levels that are left out, above all Pr's and Tb's, can really lie inside a wide gap, and make the real one narrower still.", "The ground state's values with spin–orbit coupling are our DFT code's without it, plus the changes that VASP finds in r²SCAN, since our DFT code can't add it with our PAW files that hold 4f electrons in the core."], "caution": "Some of these results are doubtful; see the notes after them.", "structure": {"cell": {"a": 5.404, "b": 7.546, "c": 8.217, "beta": 92.43}, "sites": [["Nd", "2e", 0.0333, 0.25, 0.4341], ["Ta", "2a", 0, 0, 0], ["Ta", "4f", 0.4739, 0.0073, 0.6992], ["O", "2e", 0.0866, 0.25, 0.9842], ["O", "2e", 0.3523, 0.25, 0.6608], ["O", "2e", 0.441, 0.25, 0.3116], ["O", "4f", 0.1544, 0.5558, 0.7869], ["O", "4f", 0.2662, 0.5377, 0.467], ["O", "4f", 0.3179, 0.5495, 0.1217]], "relaxed_in": "r²SCAN", "starting_structure": "a measured one from the Crystallography Open Database"}, "values": {"conductivity_W_per_m_K": null}, "ground_state": {"method": "r²SCAN", "program": "our DFT code", "energy_above_hull_meV_per_atom": 0, "magnetic_order_without_4f_moments": "none"}, "notes_on_the_results": {"notes": ["No conductivity was calculated, since the Boltzmann equation needs every phonon to be real.", "There are imaginary modes at 4 of the 8 wavevectors that were calculated. The lowest calculated mode is 55i cm⁻¹ at Γ. It has 90% of its kinetic energy on Ta, and moves the atoms mostly along b. Ta moves furthest. So the crystal would distort at 0 K, unless zero-point motion prevents it. Heat can make such a structure stable, which harmonic phonons can't show.", "The remaining notes are on the crystal's structure and ground state.", "Learned potentials relaxed some other structures of this formula and put them higher, and DFT didn't calculate them, so one may still be lower."]}, "run_times": {"this_property": ["Our DFT code, r²SCAN single point, 47 runs (26 atoms, 32 k-points): 22 to 38 s each on 4 vCPUs (AMD EPYC), summing to 25 min.", "Our DFT code, r²SCAN single point, 149 runs (52 atoms, 16 k-points): 17 to 30 s each on 16 vCPUs (AMD EPYC), summing to 51 min.", "Our DFT code, r²SCAN DFPT permittivity and Born charges with their ground state (26 atoms, 24 k-points, 96-point k-mesh for the field's response in a reduced basis): 3.1 min on 16 vCPUs (AMD EPYC).", "phonopy, phonon spectrum and thermal properties from given force constants (26 atoms): 9 s on 4 vCPUs (AMD EPYC).", "phonopy, phonon density of states from given force constants (26 atoms): 4 s on 4 vCPUs (AMD EPYC).", "Together these used 16 vCPU-hours."]}}